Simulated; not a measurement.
{"formula": "MgMn4Rh5", "space_group": "P4/mmm", "property": "altermagnetism and spin splitting", "method": {"name": "r²SCAN", "program": "dft", "known_error": "Its classing of a given order agreed with a second analysis for all 137 antiferromagnets in our tests, so it is as sure as the calculated order and structure."}, "notes": ["These values belong to the calculated collinear order, which may well not be the real one, and another order would have others.", "The remaining notes are on the crystal's structure and ground state.", "r²SCAN can give a metal moments that are too large, or that the real one lacks, and can choose the wrong order.", "r²SCAN's large moments on Mn made several metals' volumes over 5% too large in our tests."], "values": {"is_altermagnet": false, "largest_spin_moment_within_a_sphere_μB": 3.74}, "structure": {"cell": {"a": 3.041, "c": 15.147}, "sites": [["Mg", "1a", 0, 0, 0], ["Mn", "2g", 0, 0, 0.2026], ["Mn", "2g", 0, 0, 0.4007], ["Rh", "1d", 0.5, 0.5, 0.5], ["Rh", "2h", 0.5, 0.5, 0.1058], ["Rh", "2h", 0.5, 0.5, 0.3024]], "relaxed_in": "r²SCAN", "starting_structure": "a calculated one from the Alexandria database"}, "ground_state": {"method": "r²SCAN", "program": "dft", "energy_above_hull_meV_per_atom": 2, "magnetic_order": "antiferromagnetic"}, "notes_on_the_results": {"notes": ["In the calculated order, spins are parallel out to 6.08 Å, and opposed in all of the Mn1–Mn1 pairs at 6.14 Å and in none of the Mn1–Mn2 pairs at 6.73 Å. An element's sites are numbered as they come in the structure. The real crystal's pattern can be another.", "It isn't an altermagnet, since a translation takes one spin's atoms to the other's, which makes the two spins' bands the same at every k-point. None of the orders that were searched is one."]}}